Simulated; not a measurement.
{"formula": "SnSiP3", "space_group": "Pnma", "property": "Seebeck coefficient against doping and temperature", "of": {"carriers": "holes"}, "method": {"name": "Boltzmann equation at a constant relaxation time, on HSE06's bands with spin–orbit coupling, as our own script fitted them to its levels and r²SCAN's", "program": "The DFT code and BoltzTraP2 26.3.1", "known_error": "In our tests on five undoped semimetals at 300 K, it had the wrong sign in two, and missed the measured coefficients by 8 to 79 μV/K, while it gave another, Fe₂VAl, a false gap of about 1 eV. In later tests with the DFT code on ScAs and WSi₂, whose bands overlap by over 1 eV, it had the right signs, and missed their small coefficients by up to 7 μV/K. Our only test on a doped crystal whose bands overlap by over 0.1 eV in r²SCAN was Cu₃SbSe₄, which is really a semiconductor, and there it missed measured coefficients by up to 370 μV/K. Our checks add no k-points between the lines that a note describes, so a value can occasionally be off by several times what they show, above all where many bands cross near an edge, as in a supercell."}, "notes": ["Each mass is that of one parabolic band with as many holes and the same conductivity or Seebeck coefficient. Those are of the holes alone, and count the undoped crystal's own among them.", "The values without an axis are for grains of all orientations side by side.", "While one sign of carrier conducts, the coefficient depends on how the relaxation time changes with energy, and not on its length. The second set of values has scattering in proportion to the density of states, which in doped crystals missed measurements by more, nearly always falling short, and sometimes had the wrong sign. Among undoped semimetals it had the measured sign in CoSi, NbP, NbAs, TaAs and ScAs, but on r²SCAN's bands not in Fe₂VAl.", "Doping only moves the Fermi level in the static crystal's bands, which is crude at 10²¹ per cm³. Phonon drag and polarons are left out, and whether the crystal can be so doped or so heated isn't calculated."], "caution": "Some of these results are doubtful; see the notes after them.", "structure": {"cell": {"a": 6.314, "b": 10.292, "c": 6.547}, "sites": [["Sn", "4a", 0, 0, 0], ["Si", "4c", 0.0198, 0.25, 0.416], ["P", "4c", 0.3832, 0.25, 0.4029], ["P", "8d", 0.0881, 0.5707, 0.4115]], "relaxed_in": "r²SCAN", "starting_structure": "a calculated one from the Alexandria database"}, "values": {"net_doping_per_cm3": [1e+18, 1e+19, 1e+20, 1e+21], "seebeck_coefficient_microvolt_per_K": {"300 K": [1, 1, 0, -3], "600 K": [0, 0, -1, -5], "900 K": [-1, -1, -2, -7]}, "seebeck_coefficient_with_scattering_by_density_of_states_microvolt_per_K": {"300 K": [-10, -10, -9, 1], "600 K": [-11, -11, -10, -3], "900 K": [-10, -10, -10, -7]}, "seebeck_coefficient_by_axis_microvolt_per_K": {"a": {"300 K": [6, 6, 6, 4], "600 K": [10, 10, 10, 6], "900 K": [13, 13, 13, 8]}, "b": {"300 K": [-3, -3, -3, -6], "600 K": [-6, -6, -6, -11], "900 K": [-9, -9, -10, -16]}, "c": {"300 K": [-4, -4, -5, -10], "600 K": [-10, -10, -10, -17], "900 K": [-14, -14, -15, -22]}}, "conductivity_over_relaxation_time_1e18_per_ohm_m_s": {"300 K": [220, 220, 220, 220], "600 K": [220, 220, 220, 210], "900 K": [210, 210, 210, 210]}, "conductivity_over_relaxation_time_by_axis_1e18_per_ohm_m_s": {"a": {"300 K": [260, 260, 260, 280], "600 K": [260, 260, 260, 280], "900 K": [260, 260, 260, 270]}, "b": {"300 K": [230, 230, 230, 210], "600 K": [220, 220, 220, 210], "900 K": [220, 220, 220, 210]}, "c": {"300 K": [160, 160, 160, 150], "600 K": [160, 160, 160, 150], "900 K": [160, 160, 160, 150]}}, "undoped_seebeck_coefficient_microvolt_per_K": {"300 K": 1, "600 K": 0, "900 K": -1}, "undoped_seebeck_coefficient_with_scattering_by_density_of_states_microvolt_per_K": {"300 K": -10, "600 K": -11, "900 K": -10}, "undoped_seebeck_coefficient_by_axis_microvolt_per_K": {"a": {"300 K": 6, "600 K": 10, "900 K": 13}, "b": {"300 K": -3, "600 K": -6, "900 K": -9}, "c": {"300 K": -4, "600 K": -10, "900 K": -14}}, "undoped_conductivity_over_relaxation_time_1e18_per_ohm_m_s": {"300 K": 220, "600 K": 220, "900 K": 210}, "undoped_conductivity_over_relaxation_time_by_axis_1e18_per_ohm_m_s": {"a": {"300 K": 260, "600 K": 260, "900 K": 260}, "b": {"300 K": 230, "600 K": 220, "900 K": 220}, "c": {"300 K": 160, "600 K": 160, "900 K": 160}}, "undoped_carriers_of_each_sign_per_cm3": {"300 K": 1.8e+21, "600 K": 1.9e+21, "900 K": 1.9e+21}, "fermi_level_below_the_valence_band_top_eV": {"300 K": [0.71, 0.72, 0.72, 0.81], "600 K": [0.71, 0.71, 0.72, 0.81], "900 K": [0.71, 0.71, 0.72, 0.81]}, "conductivity_mass_in_electron_masses": {"300 K": [0.54, 0.54, 0.54, 0.62], "600 K": [0.55, 0.55, 0.56, 0.64], "900 K": [0.58, 0.58, 0.58, 0.66]}, "seebeck_mass_in_electron_masses": {"300 K": [0.69, 0.69, 0.67, 0.43], "600 K": [0.62, 0.62, 0.61, 0.47], "900 K": [0.58, 0.58, 0.57, 0.47]}, "highest_power_factor_over_relaxation_time_1e10_W_per_m_K2_s": {"300 K": null}, "doping_at_that_power_factor_per_cm3": {"300 K": null}, "seebeck_coefficient_at_that_power_factor_microvolt_per_K": {"300 K": null}, "overlap_of_these_bands_eV": 1.61}, "ground_state": {"method": "r²SCAN", "program": "dft", "energy_above_hull_meV_per_atom": 32, "magnetic_order": "none"}, "notes_on_the_results": {"notes": ["The bands are r²SCAN's, corrected by a fit to HSE06's own levels at 59 k-points. Near the edges the fit misses a point that is left out of it by about 24 meV, on average.", "The bands have an overlap of 1.61 eV. A narrow gap or an overlap can change much with the method, and these results with it. HSE06 was made self-consistent on a thin k-mesh, which can widen a narrow gap by about 0.05 eV.", "Within 0.3 eV of their top, the valence bands have maxima at a point near k = (0, 0.42, 0) (2 valleys). Here k is in the reciprocal axes of the conventional cell. Valleys with a barrier of under 15 meV between them count as one. Where two bands cross, the interpolation can make the crossing look like a valley.", "The sums count the calculated bands' states within 1.2 eV of the band edges, with BoltzTraP2's limit on the Fermi function's argument (fd._FD_XMAX) set to 60. For the second set, our script finds the mean squared velocity at each energy in bins of 0.005 meV, on up to eight randomly shifted k-meshes.", "BoltzTraP2 interpolated the bands from 2,125 k-points that symmetry leaves distinct, and misses further points in and around the overlap by about 5 meV. The crystal's lattice planes lie up to 10.3 Å apart, so each k-point near a band edge was put on a line of 12 across the zone, at right angles to those planes. As a check, the sums were repeated with lines of half as many, and with a Fourier series that is smoother from one line to the next, and on a coarser mesh of the interpolated bands, each time with other random shifts. That changes the given tables of Seebeck coefficients and conductivities by 3% or less, with a coefficient's size taken as at least 86 μV/K and at most 500. Any that it changes by over 5%, or doesn't give, is null, as is an axis's coefficient wherever its conductivity is. So is any mass or power factor that rests on one, or itself changes by over 10%, or whose best doping isn't settled.", "If the real crystal has a gap, even HSE06 may leave it too narrow or closed, since the structure was relaxed without one, which can move the bonds that set it.", "The undoped crystal's own electrons and holes change the coefficient by 10 μV/K or more up to 10²¹ per cm³ at 300 K, up to 10²¹ at 600 K and up to 10²¹ at 900 K, and the second set's often at heavier doping and lower temperature too. Those values, of which some even have their sign reversed, hang on the overlap, and on giving electrons and holes the same relaxation time.", "The undoped values hang on the overlap, and the coefficient above all on the assumption that electrons and holes have the same relaxation time. At 300 K the two sets disagree even in its sign, so the bands alone don't settle it.", "The highest power factor is sought among the dopings of 10¹⁷ to 10²¹ per cm³ that give the coefficient the carriers' own sign, and leave the Fermi level within 0.5 eV of the overlap. At 600 and 900 K there is no such doping."]}, "run_times": {"this_property": ["r²SCAN+SOC single point with band energies, 12 runs (20 atoms, 120 k-points): from 22 s (bands at 5 k-points) to 81 s (bands at 83 k-points) on 16 vCPUs (AMD EPYC), summing to 12 min.", "Gaussian-process model of a hybrid's correction to the bands, 5 runs: 1 to 2 s each on 4 vCPUs (AMD EPYC), summing to 8 s.", "HSE06+SOC single point with band energies, 4 runs (20 atoms, 8 k-points, light settings): from 1.9 min (bands at 12 k-points) to 2.7 min (bands at 18 k-points) on 16 vCPUs (AMD EPYC), summing to 8.6 min.", "r²SCAN+SOC single point with band energies, 15 runs (20 atoms, 120 k-points): from 82 s (bands at 100 k-points) to 13 min (bands at 99 k-points) on 16 vCPUs (Intel Xeon), summing to 59 min.", "BoltzTraP2, band interpolation and Boltzmann transport, 4 runs (20 atoms, 17 bands): from 45 s to 96 s (both of those: 2,125 irreducible k-points) on 4 vCPUs (Intel Xeon), summing to 4.3 min.", "BoltzTraP2, band interpolation and search for valleys (20 atoms, 17 bands, 640 irreducible k-points): 12 s on 4 vCPUs (Intel Xeon).", "Together these used 21 vCPU-hours."]}}